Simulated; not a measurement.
{"formula": "Na2Ca3Si3O10", "space_group": "C2/c", "property": "large polarons", "method": {"name": "r²SCAN, by Fröhlich's model and Feynman's solution of it, from the band masses, the Born charges and the vibrations at Γ", "program": "dft", "known_error": "In our tests on six simple semiconductors and halides, the electrons' coupling lay within 20% of the value that follows from measurements in five (listed by Devreese, arXiv:cond-mat/0004497) and was half of it in CuCl (whose measured phonon we took from memory), and holes, edges of d or f bands and compounds of Pb, Bi or Po weren't tested."}, "notes": ["Masses are in electron masses, at the polar phonons' energy from each band edge, and α is the Fröhlich coupling. The model leaves out short-range forces, which can trap a carrier whatever its α.", "Here k is in the reciprocal vectors of the cell that is given.", "The remaining notes are on the crystal's structure and ground state.", "The gap in r²SCAN is typically 20 to 30% too narrow, by our tests."], "caution": "Some of these results are doubtful; see the notes after them.", "structure": {"cell": {"a": 16.286, "b": 5.134, "c": 11.315, "beta": 93.16}, "sites": [["Na", "8f", 0.0441, 0.232, 0.9656], ["Ca", "4c", 0.25, 0.25, 0], ["Ca", "8f", 0.1519, 0.2363, 0.7074], ["Si", "4e", 0, 0.2042, 0.25], ["Si", "8f", 0.1512, 0.312, 0.3964], ["O", "8f", 0.043, 0.0366, 0.1507], ["O", "8f", 0.0677, 0.4146, 0.314], ["O", "8f", 0.1413, 0.4392, 0.5261], ["O", "8f", 0.1554, -0.0004, 0.3909], ["O", "8f", 0.227, 0.4635, 0.3375]], "relaxed_in": "r²SCAN", "starting_structure": "a measured one from the Crystallography Open Database"}, "values": {"electron_frohlich_coupling": 2.42, "electron_polaron_binding_meV": 164, "electron_polaron_mass_m_e": 0.79, "hole_frohlich_coupling": null, "hole_polaron_binding_meV": null, "hole_polaron_mass_m_e": null, "mean_longitudinal_polar_phonon_meV": 66}, "ground_state": {"method": "r²SCAN", "program": "dft", "energy_above_hull_meV_per_atom": 0, "magnetic_order": "none"}, "notes_on_the_results": {"notes": ["ε∞ is 2.64 and ε₀ is 6.85, and 1/ε∞ − 1/ε₀, as a mean over directions, is 0.232. The longitudinal polar modes that screen most lie between 36 and 130 meV. One mean stands for them only roughly.", "Electrons, at Γ: the conductivity mass is 0.49, and α uses ⟨√m⟩² = 0.49. Summed over the polar modes, α is 2.42, and with a mean phonon of 66 meV the length √(ħ/2mω) is 10.9 Å. The polaron is bound by 164 meV, and its mass is 0.79.", "Holes, at the zone-boundary point k = (0.5, 0.5, 0): the conductivity mass is 16, and α uses ⟨√m⟩² = 22. Summed over the polar modes, α is 16.39, and with a mean phonon of 66 meV the length √(ħ/2mω) is 1.6 Å. The polaron is bound by 2060 meV, and its mass is 34000. With the band's anisotropy, the coupling is taken to add to the polaron's mass as α = 18.81 would in a round band. By direction and band, the masses run from about 11 to 160 or more, so one mass stands for them only roughly. The polaron's binding and mass are unsure, since so strongly coupled a carrier may well trap itself and hop, which a large polaron's model doesn't describe. None of these numbers for the holes counts as a value, since in r²SCAN another valley at the zone-boundary point k = (1, 0, 0), or a flat stretch of the band, lies within 0.05 eV of their edge, and the model leaves that out."]}, "run_times": {"this_property": ["r²SCAN DFPT Γ-point phonons, permittivity and Born charges with their ground state (36 atoms, 24 k-points, further k-points of its own for the field's response): 7 s on one H100 GPU.", "r²SCAN single point with band energies, 5 runs (36 atoms, 24 k-points): from 9 s (bands at 5 k-points) to 66 s (bands at 189 k-points) on 16 vCPUs (Intel Xeon), summing to 2.7 min.", "Together these used 44 vCPU-minutes and 7 s of an H100."]}}